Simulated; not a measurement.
{"formula": "NiZrBr6", "space_group": "P-31m", "property": "refractive index and optical absorption", "method": {"name": "r²SCAN+U+rVV10 by independent particles, moved to HSE06's gap, without excitons, local fields, phonons or spin–orbit coupling", "program": "dft", "known_error": "We have no test on magnets, and in our tests on 54 other crystals with direct gaps over 1.2 eV, it missed the refractive index measured below the gap by 3% on average."}, "notes": ["In a magnet one shift for all transitions is crude, and those within an ion's own shell, which colour many such crystals, are missing. Local fields would lower the index and the absorption most for light polarised perpendicular to its chains.", "The onsets share the error of HSE06's gap. In our tests on 44 magnetic insulators of 3d metals, HSE06 missed the measured gap, mostly an edge of absorption, by 0.7 eV on average, and was usually too wide.", "The remaining notes are on the crystal's structure and ground state.", "In our tests on five chlorides and bromides, the gap in r²SCAN with a U was up to 1.5 eV too narrow.", "r²SCAN+U+rVV10 can choose the wrong magnetic order, or give one to a crystal that really has none."], "values": {"refractive_index_at_long_wavelengths": 2.06, "electronic_permittivity": 4.25, "refractive_index_at_589_nm": 2.15, "refractive_index_at_589_nm_by_polarisation": {"across c": 2.1, "along c": 2.25}, "birefringence_at_long_wavelengths": 0.127, "birefringence_at_589_nm": 0.153, "abbe_number": 16, "onset_of_direct_absorption_at_1_per_μm_eV": 3.65, "onset_above_band_gap_eV": 0.24, "onset_of_direct_absorption_at_10_per_μm_eV": 4.11, "direct_absorption_at_589_nm_per_μm": 0, "efficiency_of_an_ideal_solar_cell_0.5_μm_thick_by_direct_absorption_percent": 0.7}, "structure": {"cell": {"a": 6.578, "c": 6.271}, "sites": [["Ni", "1a", 0, 0, 0], ["Zr", "1b", 0, 0, 0.5], ["Br", "6k", 0.3148, 0, 0.2425]], "relaxed_in": "r²SCAN+U+rVV10 (U = 2.4 eV on Ni)", "starting_structure": "a calculated one from the Open Quantum Materials Database"}, "ground_state": {"method": "r²SCAN+U+rVV10", "program": "dft", "energy_above_hull_meV_per_atom": 35, "magnetic_order": "antiferromagnetic"}, "notes_on_the_results": {"notes": ["Every transition is moved up by 0.94 eV, which makes the least direct gap 3.43 eV, as in HSE06. That is also its band gap, to within 0.02 eV.", "The transition across r²SCAN+U+rVV10's least direct gap is forbidden or nearly so: its Kane energy 2|p|²/m is under 0.01 eV. The first transition at that point whose mean Kane energy is 1 eV or more lies 0.89 eV higher.", "The polarisations' onsets lie close together: their spread, from where one reaches 1 per μm to where all do, is 0.02 eV.", "Up to 10 eV, the mean ε₂, smoothed by 0.1 eV, has peaks of 7.3 at 4.5 eV, 4.7 at 6.8 eV and 4.1 at 7.9 eV."]}, "run_times": {"this_property": ["HSE06 single point with band energies (16 atoms, 32 k-points, bands at 2 k-points, spin-polarised): 94 s on 16 vCPUs (Intel Xeon).", "r²SCAN+U+rVV10 single point with independent-particle optics (16 atoms, 96 k-points, 175 bands, k·p interpolation between the k-points, spin-polarised): 1.8 min on 16 vCPUs (Intel Xeon).", "r²SCAN+U+rVV10 single point with independent-particle optics (16 atoms, 96 k-points, 1 k-point for the optics, 50 empty bands, spin-polarised): 55 s on 16 vCPUs (Intel Xeon).", "Together these used 68 vCPU-minutes."]}}